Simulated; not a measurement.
{"formula": "Ca2YAg3", "space_group": "Cmmm", "property": "relaxed structure and formation energy", "method": {"name": "r²SCAN", "program": "dft", "known_error": "On alloys and other crystals with few anions or none in our tests, it missed measured formation enthalpies by 0.05 eV per atom and volumes by 1.5% on average. Its competing phases and elements may have used any of our builds. Put on one zero, their energies agreed within 0.13 meV per atom in nine of ten, but about one magnetic run in fifty ended in another state."}, "notes": ["A learned potential took the relaxation's first steps, and DFT finished it. No distortion of lower symmetry was looked for, except any that an order of spins or orbitals brings, so the crystal may be unstable against one.", "The hull is built from a list of measured and predicted phases of these elements, in the same method. Most of those were relaxed by a learned potential and then loosely by DFT, which in a few left the potential's cell as it was.", "In our tests the cohesive energies of 22 transition metals missed by 0.4 eV per atom on average, and a compound carries its elements' errors in proportion.", "The states at the Fermi level are averaged over about 0.1 eV.", "A label such as Ag1 counts that element's sites, in the structure's order.", "The formation energy is relative to fcc Ca, hcp Y (ferromagnetic in r²SCAN, unlike the real metal; the moments lower that metal by about 40 meV per Y atom) and fcc Ag."], "structure": {"cell": {"a": 5.176, "b": 15.669, "c": 3.622}, "sites": [["Ca", "4i", 0, 0.3323, 0], ["Y", "2a", 0, 0, 0], ["Ag", "2c", 0.5, 0, 0.5], ["Ag", "4j", 0, 0.1581, 0.5]], "relaxed_in": "r²SCAN", "before_relaxation": {"source": "a calculated one from the Alexandria database", "space_group": "Cmmm", "cell": {"a": 5.201, "b": 15.702, "c": 3.676}, "sites": [["Ca", "4i", 0, 0.3328, 0], ["Y", "2a", 0, 0, 0], ["Ag", "2c", 0.5, 0, 0.5], ["Ag", "4j", 0, 0.1582, 0.5]]}}, "values": {"formation_energy_eV_per_atom": -0.293, "energy_above_hull_meV_per_atom": 19, "cohesive_energy_eV_per_atom": 3.11, "band_gap_eV": 0.0, "states_at_fermi_level_per_eV_per_atom": 0.65, "unenhanced_sommerfeld_coefficient_mJ_per_K2_per_mol_of_atoms": 1.52, "density_g_per_cm3": 5.57, "volume_Å3_per_atom": 24.48, "magnetic_order": "none", "dimensions_of_bonding": 3, "is_polar": false, "nearest_neighbours_Å": {"Y–Ag": 3.07, "Ca–Ag": 3.16}, "neighbours": {"Ca": "8 Ag (4 at 3.16, 2 at 3.19 and 2 at 3.28 Å), 4 Ca (2 at 3.62 and 2 at 3.65 Å) and 2 Y at 3.69 Å", "Y": "8 Ag (4 at 3.07 and 4 at 3.16 Å), 2 Y at 3.62 Å and 4 Ca at 3.69 Å", "Ag1": "4 Y at 3.16 Å, 4 Ca at 3.19 Å and 6 Ag (4 at 3.58 and 2 at 3.62 Å)", "Ag2": "2 Y at 3.07 Å, 6 Ca (4 at 3.16 and 2 at 3.28 Å) and 4 Ag (2 at 3.58 and 2 at 3.62 Å)"}, "lowest_mixture_of_other_formulas": [{"formula": "CaAg", "space_group": "Pnma", "share_of_atoms": 0.667, "formation_energy_eV_per_atom": -0.308, "structure_is_by_analogy": true}, {"formula": "YAg", "space_group": "Pm-3m", "share_of_atoms": 0.333, "formation_energy_eV_per_atom": -0.323, "structure_is_from": "the Materials Project"}], "energy_above_that_mixture_meV_per_atom": 19}, "notes_on_the_results": {"notes": ["The CaAg in the mixture lies 2 meV per atom below a measured form, which is in space group Cmcm (COD 1509163).", "Another structure of this formula, one from Alexandria in space group P4/mmm, lies 2 meV per atom above the crystal, which counts as a tie, and has nearly the same volume.", "No lower state came from starting with parallel spins."]}, "run_times": {"relaxation_and_ground_state": ["The learned potential PET-MAD, first guess at the structure, which DFT may not use (6 atoms): 14 s on 4 vCPUs (Intel Xeon).", "r²SCAN single point, 5 runs (6 atoms): from 5 s (240 k-points, light settings) to 12 s (640 k-points) on 4 vCPUs (Intel Xeon), summing to 44 s.", "r²SCAN relaxation (6 atoms, 240 k-points, 4 steps): 11 s on 4 vCPUs (Intel Xeon).", "r²SCAN single point with band energies (6 atoms, 320 k-points, bands at 254 k-points): 4 s on 16 vCPUs (AMD EPYC).", "Together these used 5.7 vCPU-minutes."]}}